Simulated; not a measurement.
{"formula": "NiTa2O6", "space_group": "P4_2/mnm", "property": "a calculation that gave no result", "of": {"calculation": "magnetocrystalline anisotropy", "settings": {"functional": "r2SCAN", "self-consistent": false}}, "method": {"name": "magnetocrystalline anisotropy, for the crystal as relaxed in r²SCAN+U (U = 2.4 eV on Ni)", "program": "dft"}, "notes": ["The remaining notes are on the crystal's structure and ground state.", "In our tests on oxides of divalent Mn or Ni, the gap in r²SCAN with a U was mostly too narrow, by up to 1.8 eV.", "r²SCAN+U can choose the wrong magnetic order, or give one to a crystal that really has none."], "structure": {"cell": {"a": 4.73, "c": 9.114}, "sites": [["Ni", "2a", 0, 0, 0], ["Ta", "4e", 0, 0, 0.3314], ["O", "4f", 0.31, 0.31, 0], ["O", "8j", 0.2971, 0.2971, 0.3255]], "relaxed_in": "r²SCAN+U (U = 2.4 eV on Ni)", "starting_structure": "a measured one from the Crystallography Open Database"}, "ground_state": {"method": "r²SCAN+U", "program": "dft", "energy_above_hull_meV_per_atom": 0, "magnetic_order": "antiferromagnetic"}, "notes_on_the_results": {"notes": ["The anisotropy is not settled, since the spins' response to spin–orbit coupling comes out unstable. An unstable response may be the method's fault, or the calculated collinear order may be no minimum."]}, "run_times": {"this_calculation": ["r²SCAN single point with force-theorem magnetic anisotropy, stopped by an error, 3 runs (36 atoms, 45 k-points, spin-polarised): 1.8 to 3.1 min each on 16 vCPUs (AMD EPYC), summing to 6.8 min."]}}